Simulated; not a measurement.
{"formula": "Sr2ScWO6", "space_group": "P-1", "property": "altermagnetism and spin splitting", "method": {"name": "r²SCAN+U (U = 3 eV on W)", "program": "dft", "known_error": "Its classing of a given order agreed with a second analysis for all 137 antiferromagnets in our tests, so it is as sure as the calculated order and structure."}, "notes": ["These values belong to the calculated collinear order, which may well not be the real one, and another order would have others.", "In the calculated order, spins are opposed in half of the W–W pairs at 5.66 Å and in all at 5.72 Å. The real crystal's pattern can be another.", "The values leave out spin–orbit coupling.", "The remaining notes are on the crystal's structure and ground state.", "The crystal's structure is within 0.1 Å of space group C2/m.", "The gap in r²SCAN+U may be too narrow, but a U on Mo or W can also open a gap in a crystal that is really a metal.", "The magnetic orders were compared without spin–orbit coupling, which is strong on W, and can change which is lowest.", "r²SCAN+U can choose the wrong magnetic order, or give one to a crystal that really has none.", "A U can give moments to a compound with one d electron that really has none, as it does the metal SrVO₃, and VO₂, whose ions really pair.", "With a U, an order of the d orbitals can distort a crystal far more than it really does."], "caution": "The crystal's structure or ground state is in some doubt; see the notes after the results.", "values": {"is_altermagnet": false, "largest_spin_moment_within_a_sphere_μB": 0.41}, "structure": {"cell": {"a": 5.654, "b": 5.661, "c": 5.662, "alpha": 119.35, "beta": 118.98, "gamma": 91.38}, "sites": [["Sr", "2i", 0.2424, 0.7507, 0.4921], ["Sc", "1a", 0, 0, 0], ["W", "1e", 0.5, 0.5, 0], ["O", "2i", 0.2173, 0.7085, 0.9989], ["O", "2i", 0.2219, 0.2203, 0.5089], ["O", "2i", 0.3266, 0.2589, 0.0603]], "relaxed_in": "r²SCAN+U (U = 3 eV on W)", "starting_structure": "a calculated one from the Alexandria database"}, "ground_state": {"method": "r²SCAN+U", "program": "dft", "energy_above_hull_meV_per_atom": 0, "magnetic_order": "antiferromagnetic"}, "notes_on_the_results": {"notes": ["It isn't an altermagnet, since a translation takes one spin's atoms to the other's, which makes the two spins' bands the same at every k-point. None of the orders that were searched is one.", "The remaining notes are on the crystal's structure and ground state.", "The crystal's relaxation began in space group C2/m with 10 atoms in the primitive cell, and didn't keep that symmetry.", "The lowest calculated mixture of competing phases rests on the fitted energy of W, with which that metal's compounds are usually off by 0.1 eV for each of its atoms, and seldom by over 0.3. Alloys and other metal-rich compounds of W are left out in r²SCAN+U, and one of them might lower the mixture.", "The pattern of the opposed spins is in doubt, since the order that was lowest in rougher runs seems to lack a change of structure by which the ground state gained."]}}